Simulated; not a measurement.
{"formula": "Cs2HgSe2", "space_group": "Pbam", "property": "relaxed structure and ground state", "method": {"name": "RPBE", "program": "dft", "in_general": "The crystal is relaxed with density functional theory in a plane-wave PAW code, using RPBE, a GGA functional, with spin. DFT starts from a learned potential's guess (PET-MAD or PET-OMat) where that lies near the starting structure, and from the starting structure too where the guess goes far. A few collinear magnetic orders are tried wherever a moment survives, and the relaxation keeps the starting symmetry unless such an order lowers it. All this is at 0 K, for perfectly ordered crystals, without zero-point energy, spin–orbit coupling, a Hubbard U or long-range dispersion forces."}, "values": {"volume_Å3_per_atom": 49.61, "density_g_per_cm3": 4.18, "formation_energy_eV_per_atom": -0.839, "band_gap_eV": 1.81, "least_direct_gap_eV": 1.81, "magnetic_order": "none"}, "structure": {"cell": {"a": 8.982, "b": 10.864, "c": 5.084}, "sites": [["Cs", "4g", 0.1299, 0.333, 0], ["Hg", "2b", 0, 0, 0.5], ["Se", "4h", 0.2455, 0.5882, 0.5]], "relaxed_in": "RPBE", "starting_structure": "a measured one from the Crystallography Open Database", "before_relaxation": {"space_group": "Pbam", "cell": {"a": 8.185, "b": 10.33, "c": 4.711}, "sites": [["Cs", "4g", 0.1078, 0.3331, 0], ["Hg", "2b", 0, 0, 0.5], ["Se", "4h", 0.2302, 0.5944, 0.5]]}}, "measured": ["Measured at 100 K: a = 8.185 Å, b = 10.330 Å and c = 4.711 Å (Donsbach and Dehnen, Inorganic Chemistry Frontiers, 2016; COD 4349600). The relaxed volume is 24.6% larger. In the measured cell, the relaxed fractional coordinates put every atom within 0.19 Å of its measured place. One Cs atom's nearest neighbours in the measured crystal include Se at 3.71 Å, and in the relaxed one those two lie 4.31 Å apart."], "notes_on_the_results": {"notes": ["Relaxed Cs₂HgSe₂: space group Pbam, 10 atoms in the primitive cell, 49.61 Å³ per atom, 4.18 g/cm³", "Neighbours: Cs has 6 Se (2 at 3.85, 2 at 3.90 and 2 at 4.31 Å) and 1 Cs at 4.31 Å [CsSe₆ trigonal prism]. Hg has 2 Se at 2.48 Å (180° apart). Se has 1 Hg at 2.48 Å and 6 Cs (2 at 3.85, 2 at 3.90 and 2 at 4.31 Å).", "Formation energy: −0.839 eV per atom, from bcc Cs (space group Im-3m), fcc Hg (space group Fm-3m, not its usual form) and trigonal Se (space group P3_121).", "Magnetism: no moments survive from a start with parallel spins.", "Band gap (RPBE): 1.81 eV, direct, at Γ."]}, "run_times": {"this_calculation": ["RPBE single point (10 atoms, 45 k-points, spin-polarised): 10 s on 4 vCPUs (AMD EPYC).", "RPBE relaxation, 2 runs (10 atoms): 10 s (24 k-points, 2 steps) and 24 s (45 k-points, 8 steps) on 4 vCPUs (AMD EPYC).", "RPBE relaxation (10 atoms, 90 k-points, 2 steps): 10 s on 16 vCPUs (Intel Xeon).", "RPBE single point with band energies, 2 runs (10 atoms, 24 k-points): 7 s (bands at 4 k-points) and 21 s (bands at 58 k-points) on 4 vCPUs (AMD EPYC).", "Together these used 7.5 vCPU-minutes."]}}